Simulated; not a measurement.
{"material": "HfO2 with Ba on 6.25% of the cation sites and compensating vacancies on 3.12% of the O sites, as a (001) film at -2% biaxial strain", "wanted": "its permittivity, stiffness and piezoelectric constants", "series": ["HfO2 with n Ba on cation sites and n anion vacancies, in a cell of 32 formula units, as a (001) film at -2% strain: the number n changes", "Fluorite oxides with 2 Ba on cation sites and 2 anion vacancies, in a cell of 32 formula units, as a (001) film at -2% strain: the host changes", "HfO2 with 2 X on cation sites and 2 anion vacancies, in a cell of 32 formula units, as a (001) film at -2% strain: the element X changes", "HfO2 with 2 Ba on cation sites and 2 anion vacancies, in a cell of 32 formula units, as a (001) film: the strain changes"], "method": "Plane-wave PAW DFT in our DFT code, at 0 K, in a neutral periodic cell of 32 formula units, Hf30Ba2O62, with a smooth cutoff centred at 570 eV (510 in HSE06). Structures were searched with the learned potential PET-MAD, and relaxed on the forces of r²SCAN+rVV10. The cations are in one fixed quasi-random arrangement. Vacancies and guest anions are on the lowest sites that a search of each stress-free phase found. The search for the tetragonal phase leans against forms in which Hf and Zr lose their eighth bond, so such a form can lie lower. The film is a bulk cell with no surfaces, whose plane is held at this strain from the same composition's stress-free polar phase (positive is tensile). It can stretch and shear out of that plane. The other phases are clamped to that plane, each in the lowest of the orientations that fit it best. One that wasn't found may last in an orientation that fits less well. Values in r²SCAN, PBEsol and LDA are each relaxed again in that functional, on its own lattice. Gaps are between the last filled and the first empty level on four k-points that include Γ, after a search for lower electronic states, and HSE06's are on the r²SCAN+rVV10 structures. Optical permittivities and Born charges are by perturbation theory, on k-points that our DFT code refines. The ions' harmonic response, the stiffness and the Berry phases are by finite differences on the k-point (¼, ¼, ¼).", "definitions": "Permittivities are relative and at fixed strain, stiffnesses are at fixed field, and piezoelectric constants are the proper ones. All are those of one domain, with no part from moving walls, hopping defects or a change of phase. Axes 1, 2 and 3 are x, y and z, which lie along or near each cell's a, b and c. In the polar phase a is the long axis, and c points along the polarisation as counted from the fluorite structure. The tetragonal phase has a cell like the fluorite's, and its fourfold axis is that of its largest shift, which is usually a. d33f is along the normal of the film, with the plane across it clamped. A mean is a third of the trace. Stiffnesses are the slopes of the stress in the strained state, and C13 is that of σ3. The effective polar frequency is that at which one vibration with all the Born charges' strength would give the ions' part of the permittivity. The shifts are means along axis 3, for a field or a strain along it, and linearity is tested only there. Coordinations are Hoppe's effective ones.", "known_errors": ["Mean errors of r²SCAN+rVV10 against measurements at room temperature, with marks that were set beforehand: monoclinic and polar fluorites' static permittivity, 17% on 4 values (mark 25%); bulk yttria-stabilised zirconia's static permittivity, 21% on 4 values (mark 20%) and 44% on 1 change with doping, which misses; doped tetragonal and cubic films' static permittivity, 41% on 6 values (mark 25%), which misses; yttria-stabilised zirconia's optical permittivity, 9% on 1 value (mark 10%).", "For HfO2 and its alloys alone, the sizes were off by these amounts: static permittivity −31 to +145% (8 values).", "For ZrO2 and its alloys alone, the sizes were off by these amounts: static permittivity −11 to +27% (6 values); optical permittivity +9% (1 value).", "Laboratories differ by up to about half on these permittivities. Stiffnesses, piezoelectric constants, strained films and uncompensated vacancies weren't checked against measurements.", "Against denser k-meshes, in one or two doped cells, the semilocal permittivities, stiffnesses and e33 moved by 0.2% at most, and the shears' e by under 2%, but the one k-point splits tetragonal HfO2's two equal principal values by up to 6%.", "In 16 polar cells VASP, along our DFT code's patterns of shifts, differed on average by 2.9% in the ions' part of ε33, 3.7% in e33 and 0.6% in C33.", "In 3 doped hafnias, the standard deviation between two or three quasi-random arrangements was 0 to 2% in the monoclinic phase's mean static permittivity, 1 to 5% in the polar one's, 18 to 39% in the tetragonal one's and 7 to 43% in e33.", "In 5 doped zirconias, the standard deviation between two or three quasi-random arrangements was 0 to 1% in the monoclinic phase's mean static permittivity, 1 to 10% in the polar one's, 2 to 7% in the tetragonal one's and 3 to 32% in e33."], "doubts": ["Some of these results are doubtful; see the notes after them."], "phases": {"polar orthorhombic (Pca2₁)": {"mean_static_permittivity": {"r²SCAN+rVV10": 20.2, "r²SCAN": 20.7, "PBEsol": 21.4, "LDA": 20.4}, "static_permittivity_normal_to_the_film": {"r²SCAN+rVV10": 22.7, "r²SCAN": 23.1, "PBEsol": 23.6, "LDA": 22.5}, "static_permittivity_11_22_33": {"r²SCAN+rVV10": [18.1, 19.6, 22.7], "r²SCAN": [18.7, 20.2, 23.1], "PBEsol": [19.3, 21.2, 23.6], "LDA": [18.4, 20.3, 22.5]}, "mean_optical_permittivity": {"r²SCAN+rVV10": 4.71, "r²SCAN": 4.68, "PBEsol": 5.12, "LDA": 5.15}, "e33_C_per_m2": {"r²SCAN+rVV10": -0.95, "r²SCAN": -0.77, "PBEsol": -0.93, "LDA": -1.17}, "e31_C_per_m2": {"r²SCAN+rVV10": -0.93, "r²SCAN": -1.05, "PBEsol": -0.91, "LDA": -0.78}, "e32_C_per_m2": {"r²SCAN+rVV10": -1.78, "r²SCAN": -1.73, "PBEsol": -1.73, "LDA": -1.75}, "e15_C_per_m2": {"r²SCAN+rVV10": -0.1, "r²SCAN": -0.14, "PBEsol": -0.08, "LDA": -0.03}, "e24_C_per_m2": {"r²SCAN+rVV10": 0.55, "r²SCAN": 0.55, "PBEsol": 0.58, "LDA": 0.59}, "d33f_pm_per_V": {"r²SCAN+rVV10": -2.6, "r²SCAN": -2.1, "PBEsol": -2.64, "LDA": -3.2}, "C11_C22_C33_GPa": {"r²SCAN+rVV10": [424, 345, 375], "r²SCAN": [411, 346, 377], "PBEsol": [402, 328, 360], "LDA": [430, 342, 373]}, "C23_C13_C12_GPa": {"r²SCAN+rVV10": [131, 131, 176], "r²SCAN": [130, 126, 168], "PBEsol": [125, 129, 168], "LDA": [132, 142, 185]}, "C44_C55_C66_GPa": {"r²SCAN+rVV10": [96, 95, 129], "r²SCAN": [95, 90, 125], "PBEsol": [89, 87, 120], "LDA": [94, 95, 128]}, "gap_eV": {"r²SCAN+rVV10": 4.41, "r²SCAN": 4.45, "PBEsol": 3.84, "LDA": 3.82, "HSE06": 5.49}, "lattice_constants_A": {"r²SCAN+rVV10": [5.173, 4.913, 5.171], "r²SCAN": [5.189, 4.929, 5.186], "PBEsol": [5.168, 4.916, 5.171], "LDA": [5.121, 4.873, 5.126]}, "what_explains_them_in_r²SCAN+rVV10": {"angles_deg": [90.2, 90.0, 90.0], "volume_per_cation_site_A3": 32.85, "density_g_per_cm3": 10.458, "by_element": {"Ba": {"coordination": 6.7, "bond_A": 2.583, "bader_charge_e": 1.52, "mean_born_charge_e": 2.88, "shift_against_O_pm_per_MV_per_cm": 0.6, "shift_against_O_pm_per_percent_of_strain": -1.51}, "Hf": {"coordination": 6.6, "bond_A": 2.111, "bader_charge_e": 2.71, "mean_born_charge_e": 5.16, "shift_against_O_pm_per_MV_per_cm": 0.76, "shift_against_O_pm_per_percent_of_strain": -0.79}, "O": {"coordination": 3.2, "bond_A": 2.111, "bader_charge_e": -1.36, "mean_born_charge_e": -2.59}}, "mean_stress_in_the_plane_GPa": -8.9, "anions'_mean_polar_shift_A": 0.313, "vacancies'_and_guest_anions'_sites": [{"what": "anion vacancy", "bonded_sites": ["Ba", "Hf", "Hf"], "nearest_dopant_A": 2.0, "nearest_vacancy_A": 6.8}, {"what": "anion vacancy", "bonded_sites": ["Ba", "Hf", "Hf"], "nearest_dopant_A": 2.0, "nearest_vacancy_A": 6.8}], "effective_polar_frequency_per_cm": 315, "ions'_part_of_the_permittivity_33": {"linear": 18.1, "between fields of ±1 MV/cm": 18.1}, "with_the_ions_clamped": {"e33_C_per_m2": 0.56, "C33_GPa": 433}, "ions'_part_of_e33_C_per_m2": {"linear": -1.5, "between strains of ±0.5%": -1.5}}}, "tetragonal (P4₂/nmc)": {"orientation": "It has its fourfold axis along the film's normal.", "mean_static_permittivity": {"r²SCAN+rVV10": 25.1, "r²SCAN": 26.1, "PBEsol": 26.9, "LDA": 25.6}, "static_permittivity_normal_to_the_film": {"r²SCAN+rVV10": 22.1, "r²SCAN": 22.3, "PBEsol": 23.7, "LDA": 23.0}, "static_permittivity's_principal_values": {"r²SCAN+rVV10": [21.3, 26.7, 27.3], "r²SCAN": [21.8, 28.1, 28.4], "PBEsol": [22.9, 28.2, 29.5], "LDA": [21.9, 26.4, 28.6]}, "mean_optical_permittivity": {"r²SCAN+rVV10": 4.68, "r²SCAN": 4.65, "PBEsol": 5.08, "LDA": 5.11}, "gap_eV": {"r²SCAN+rVV10": 4.65, "r²SCAN": 4.68, "PBEsol": 4.11, "LDA": 4.05, "HSE06": 5.81}, "lattice_constants_A": {"r²SCAN+rVV10": [5.173, 4.913, 5.239], "r²SCAN": [5.189, 4.929, 5.256], "PBEsol": [5.168, 4.916, 5.233], "LDA": [5.121, 4.873, 5.184]}, "share_of_Hf_and_Zr_with_eight_bonds_of_those_that_vacancies_allow": {"r²SCAN+rVV10": 0.31, "r²SCAN": 0.31, "PBEsol": 0.31, "LDA": 0.36}, "what_explains_them_in_r²SCAN+rVV10": {"angles_deg": [89.2, 89.2, 90.0], "volume_per_cation_site_A3": 33.28, "density_g_per_cm3": 10.324, "by_element": {"Ba": {"coordination": 7.6, "bond_A": 2.61, "bader_charge_e": 1.54, "mean_born_charge_e": 2.85, "shift_against_O_pm_per_MV_per_cm": 0.82}, "Hf": {"coordination": 6.6, "bond_A": 2.122, "bader_charge_e": 2.72, "mean_born_charge_e": 5.19, "shift_against_O_pm_per_MV_per_cm": 0.68}, "O": {"coordination": 3.3, "bond_A": 2.127, "bader_charge_e": -1.37, "mean_born_charge_e": -2.6}}, "mean_stress_in_the_plane_GPa": -6.3, "anions'_mean_tetragonal_shift_along_a_b_c_A": [0.02, 0.04, 0.25], "vacancies'_and_guest_anions'_sites": [{"what": "anion vacancy", "bonded_sites": ["Ba", "Hf", "Hf", "Hf"], "nearest_dopant_A": 2.0, "nearest_vacancy_A": 5.8}, {"what": "anion vacancy", "bonded_sites": ["Ba", "Hf", "Hf", "Hf"], "nearest_dopant_A": 2.1, "nearest_vacancy_A": 5.8}], "effective_polar_frequency_per_cm": 272, "ions'_part_of_the_permittivity_33": {"linear": 17.4, "between fields of ±1 MV/cm": 17.4}}}, "monoclinic (P2₁/c)": {"orientation": "It has its long axis (when stress-free) along the film's normal and its twofold axis in the film's plane.", "mean_static_permittivity": {"r²SCAN+rVV10": 21.3, "r²SCAN": 24.7, "PBEsol": 20.5, "LDA": 18.9}, "static_permittivity_normal_to_the_film": {"r²SCAN+rVV10": 17.8, "r²SCAN": 19.8, "PBEsol": 18.0, "LDA": 16.9}, "static_permittivity's_principal_values": {"r²SCAN+rVV10": [15.9, 18.6, 29.5], "r²SCAN": [16.2, 20.1, 37.9], "PBEsol": [16.7, 18.6, 26.1], "LDA": [16.2, 17.4, 23.0]}, "mean_optical_permittivity": {"r²SCAN+rVV10": 4.54, "r²SCAN": 4.49, "PBEsol": 4.92, "LDA": 4.96}, "gap_eV": {"r²SCAN+rVV10": 4.37, "r²SCAN": 4.39, "PBEsol": 3.79, "LDA": 3.76, "HSE06": 5.44}, "lattice_constants_A": {"r²SCAN+rVV10": [5.173, 4.913, 5.45], "r²SCAN": [5.189, 4.929, 5.491], "PBEsol": [5.168, 4.916, 5.445], "LDA": [5.121, 4.873, 5.39]}, "what_explains_them_in_r²SCAN+rVV10": {"angles_deg": [89.9, 97.0, 90.0], "volume_per_cation_site_A3": 34.37, "density_g_per_cm3": 9.997, "by_element": {"Ba": {"coordination": 6.5, "bond_A": 2.588, "bader_charge_e": 1.54, "mean_born_charge_e": 2.86, "shift_against_O_pm_per_MV_per_cm": 0.6}, "Hf": {"coordination": 6.2, "bond_A": 2.098, "bader_charge_e": 2.71, "mean_born_charge_e": 5.13, "shift_against_O_pm_per_MV_per_cm": 0.52}, "O": {"coordination": 3.1, "bond_A": 2.102, "bader_charge_e": -1.36, "mean_born_charge_e": -2.57}}, "mean_stress_in_the_plane_GPa": -6.8, "vacancies'_and_guest_anions'_sites": [{"what": "anion vacancy", "bonded_sites": ["Ba", "Hf", "Hf"], "nearest_dopant_A": 2.0, "nearest_vacancy_A": 6.2}, {"what": "anion vacancy", "bonded_sites": ["Ba", "Hf", "Hf"], "nearest_dopant_A": 2.0, "nearest_vacancy_A": 6.2}], "effective_polar_frequency_per_cm": 296, "ions'_part_of_the_permittivity_33": {"linear": 13.3, "between fields of ±1 MV/cm": 13.4}}}}, "changes": {"from": "HfO2 with Ba on 6.25% of the cation sites and compensating vacancies on 3.12% of the O sites, as a (001) film at 0% biaxial strain", "the polar phase's static permittivity normal to the film": {"r²SCAN+rVV10": -0.5, "r²SCAN": -1.0, "PBEsol": -0.7, "LDA": -0.4, "methods_agree_on_the_sign": "yes"}, "the polar phase's e33, in C/m²": {"r²SCAN+rVV10": 0.53, "r²SCAN": 0.59, "PBEsol": 0.5, "LDA": 0.44, "methods_agree_on_the_sign": "yes"}, "the polar phase's d33 with its plane clamped, in pm/V": {"r²SCAN+rVV10": 1.68, "r²SCAN": 1.84, "PBEsol": 1.7, "LDA": 1.5, "methods_agree_on_the_sign": "yes"}, "the monoclinic phase's static permittivity normal to the film, with its long axis (when stress-free) along the film's normal and its twofold axis in the film's plane": {"r²SCAN+rVV10": 2.1, "r²SCAN": 3.6, "PBEsol": 1.5, "LDA": 1.3, "methods_agree_on_the_sign": "yes"}}, "r²SCAN+rVV10_structure_of_the_polar_phase": {"cell_A": [[10.345, 0.0, 0.0], [0.0, 9.826, 0.0], [-0.004, -0.036, 10.342]], "fractional_positions": {"Ba": "0.0068 0.0403 0.0059; 0.7425 0.5394 0.7566", "Hf": "0.9797 0.9856 0.5061; 0.0203 0.7551 0.7539; 0.0194 0.7547 0.2500; 0.9869 0.4772 0.9981; 0.9808 0.4874 0.4993; 0.0115 0.2600 0.7390; 0.0126 0.2645 0.2697; 0.7670 0.9770 0.7435; 0.7661 0.9900 0.2542; 0.7448 0.7670 0.0196; 0.7318 0.7594 0.4891; 0.7686 0.4870 0.2523; 0.7303 0.2541 0.0021; 0.7303 0.2570 0.5027; 0.4837 0.9836 0.9962; 0.4794 0.9886 0.4969; 0.4969 0.7651 0.7392; 0.5145 0.7563 0.2461; 0.4912 0.4879 0.0035; 0.4840 0.4831 0.5003; 0.5213 0.2523 0.7483; 0.5173 0.2557 0.2501; 0.2586 0.9868 0.7517; 0.2655 0.9841 0.2527; 0.2331 0.7533 0.9998; 0.2279 0.7548 0.4985; 0.2694 0.4865 0.7453; 0.2677 0.4871 0.2459; 0.2551 0.2636 0.9869; 0.2350 0.2556 0.4964", "O": "0.8583 0.8333 0.8683; 0.8736 0.8308 0.6241; 0.8731 0.8496 0.3774; 0.8776 0.8428 0.1370; 0.9621 0.5798 0.8265; 0.8112 0.5805 0.5173; 0.9432 0.5739 0.3012; 0.8130 0.5767 0.0504; 0.8908 0.3115 0.8911; 0.8786 0.3506 0.6224; 0.8680 0.3464 0.3792; 0.8831 0.3427 0.1326; 0.9404 0.0696 0.7546; 0.8027 0.0712 0.5472; 0.9392 0.0822 0.3056; 0.7907 0.0851 0.0798; 0.6169 0.8611 0.8739; 0.6228 0.8913 0.6256; 0.6148 0.8927 0.3745; 0.6267 0.8987 0.1279; 0.5705 0.6543 0.5741; 0.6871 0.6659 0.3008; 0.5711 0.6597 0.0643; 0.6127 0.3757 0.8849; 0.6199 0.3844 0.6193; 0.6207 0.3965 0.3745; 0.6332 0.3928 0.1290; 0.6821 0.1411 0.8239; 0.5639 0.1517 0.5707; 0.6806 0.1603 0.3206; 0.5491 0.1592 0.0678; 0.3664 0.8519 0.8730; 0.3717 0.8538 0.6210; 0.3678 0.8456 0.3738; 0.3842 0.8513 0.1205; 0.4627 0.5849 0.8172; 0.3214 0.5883 0.5696; 0.4350 0.5817 0.3127; 0.3179 0.5802 0.0654; 0.3763 0.3565 0.8683; 0.3796 0.3459 0.6229; 0.3689 0.3499 0.3719; 0.3845 0.3510 0.1233; 0.4278 0.0859 0.8203; 0.3101 0.0849 0.5685; 0.4323 0.0851 0.3194; 0.2941 0.0806 0.0634; 0.1250 0.8827 0.8717; 0.1262 0.8948 0.6245; 0.1184 0.8949 0.3792; 0.1420 0.8751 0.1361; 0.2017 0.6600 0.8116; 0.0657 0.6553 0.5706; 0.1872 0.6549 0.3234; 0.0750 0.6415 0.0755; 0.1323 0.3953 0.8755; 0.1336 0.3922 0.6258; 0.1228 0.3996 0.3761; 0.1289 0.3513 0.1191; 0.1748 0.1551 0.8255; 0.0602 0.1682 0.5435; 0.1841 0.1590 0.3103"}}, "notes_on_the_results": {"doubts": ["In every method the tetragonal cell has distorted with the cell's own period, and only 31 to 36% of the Hf and Zr that could have eight bonds keep them. That can halve its permittivity.", "In every method the monoclinic cell lies 34 to 36% of the way from the pure phase to the tetragonal phase, so its permittivity can be far from an undistorted one's."]}, "run_times": ["one phase's search with PET-MAD, and its r²SCAN+rVV10 relaxations in our DFT code, 3 runs (94 atoms): 995 to 1,939 s each on 4 vCPUs (AMD EPYC).", "one phase's search with PET-MAD, and its r²SCAN+rVV10 relaxations in our DFT code, 3 runs (94 atoms): 2,187 to 3,590 s each on 8 vCPUs (AMD EPYC).", "one phase's r²SCAN+rVV10 relaxations in our DFT code as a clamped film, with starts and steps from PET-MAD, 3 runs (94 atoms): 145 to 318 s each on 8 vCPUs (Intel Xeon).", "r²SCAN+rVV10 relaxations and responses to fields and strains, for 3 phases, in our DFT code (94 atoms): 3,998 s on 16 vCPUs (Intel Xeon).", "the phases relaxed again in r²SCAN, in our DFT code, with steps from PET-MAD (94 atoms): 225 s on 8 vCPUs (AMD EPYC).", "r²SCAN relaxations and responses to fields and strains, for 3 phases, in our DFT code (94 atoms): 1,830 s on 16 vCPUs (AMD EPYC).", "the phases relaxed again in PBEsol, in our DFT code, with steps from PET-MAD (94 atoms): 297 s on 8 vCPUs (AMD EPYC).", "PBEsol relaxations and responses to fields and strains, for 3 phases, in our DFT code (94 atoms): 1,431 s on 16 vCPUs (AMD EPYC).", "the phases relaxed again in LDA, in our DFT code, with steps from PET-MAD (94 atoms): 202 s on 8 vCPUs (Intel Xeon).", "LDA relaxations and responses to fields and strains, for 3 phases, in our DFT code (94 atoms): 1,612 s on 16 vCPUs (Intel Xeon 6975P-C).", "HSE06 single points in our DFT code, with a search for lower electronic states (94 atoms): 31 s on one H100."]}